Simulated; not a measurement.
{"formula": "ZrAsH", "space_group": "P-6m2", "property": "plasma frequency and Fermi velocity", "method": {"name": "r²SCAN", "program": "The DFT code and BoltzTraP2 26.3.1", "known_error": "In our tests on 28 metals, its plasma frequencies missed the measured ones by 13% in the median and were mostly too high, most of all in the magnets Fe and FeSn, at 1.7 and 2.6 times the measured."}, "caution": "Some of these results are doubtful; see the notes after them.", "values": {"plasma_frequency_eV": null, "rms_fermi_velocity_1e5_m_per_s": null, "resistivity_times_mean_free_path_1e-16_ohm_m2": null}, "structure": {"cell": {"a": 3.635, "c": 3.648}, "sites": [["Zr", "1a", 0, 0, 0], ["As", "1d", "1/3", "2/3", 0.5], ["H", "1e", "2/3", "1/3", 0]], "relaxed_in": "r²SCAN", "starting_structure": "a calculated one from the Alexandria database"}, "ground_state": {"method": "r²SCAN", "program": "dft", "energy_above_hull_meV_per_atom": 0, "magnetic_order": "none"}, "notes_on_the_results": {"notes": ["BoltzTraP2 interpolated the bands from 6318 irreducible k-points. The sums over the Fermi surface are at 300 K, without spin–orbit coupling. The plasma frequency is Drude's, unscreened. All electrons are taken to have one mean free path λ, which isn't calculated. Correlations that make electrons heavier are left out. The figures below failed a check, so they are only a guide, and aren't given as values.", "The plasma frequency is 0.38 eV in the ab plane and 0.06 along c, with a root mean square of 0.31. The root-mean-square velocity is 6.10 × 10⁵ m/s. On their own k-mesh, these sums have 0.001 states per eV and atom at the Fermi level.", "The resistivity times λ is 3300 × 10⁻¹⁶ Ω m² in the ab plane and 22000 along c, with a harmonic mean of 4600. A product of over 999 isn't given as a value, since it is only rough, and the k-mesh's noise can make it far too low.", "With under 0.02 states per eV and atom at the Fermi level the sums are unsure, since the k-meshes may miss or misjudge such small pockets of carriers. The valence and conduction bands overlap by next to nothing, if at all, so the number of carriers depends strongly on the temperature.", "A plasma frequency under 0.2 eV may be mostly the k-mesh's noise.", "The remaining notes are on the crystal's structure and ground state.", "The ground state's bands, in r²SCAN, touch or overlap only slightly, and that functional can close a real gap."]}, "run_times": {"this_property": ["r²SCAN single point with band energies, 7 runs (3 atoms, 11×11×11 k-mesh): from 4 s (bands at 147 k-points) to 9 s (bands at 320 k-points) on 4 vCPUs, summing to 44 s.", "r²SCAN single point with band energies, 3 runs (3 atoms, 11×11×11 k-mesh): from 10 s (bands at 2,413 k-points) to 13 s (bands at 3,159 k-points) on 16 vCPUs (Intel Xeon), summing to 34 s.", "BoltzTraP2, band interpolation and Boltzmann transport, 4 runs (3 atoms, 3 bands): from 5 s (147 irreducible k-points) to 45 s (2,413 irreducible k-points) on 4 vCPUs (AMD EPYC), summing to 65 s.", "BoltzTraP2, band interpolation and Boltzmann transport (3 atoms, 3 bands, 6,318 irreducible k-points): 3.7 min on 32 vCPUs (AMD EPYC).", "Together these used 2.2 vCPU-hours."]}}